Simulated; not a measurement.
{"formula": "AgGa3As2Se2", "space_group": "P-4m2", "property": "point defect", "of": {"defect": "Mn on Ga's site", "site": ["Ga", "2f", 0.5, 0.5, 0.2637]}, "method": {"name": "DD-RSH-CAM supercell at one k-point, with the atoms held where r²SCAN left them after a search in PBEsol, and corrected for its size", "program": "VASP 6.6.1, with our DFT code for the band gap and the permittivities, and pydefect 0.10.1 for the correction", "known_error": "Only four levels of V to Ni in semiconductors were checked, which were 0.5 eV from measured ones on average and up to 1.2."}, "notes": ["Those differ slightly, which adds to the error of any difference between the runs, and can by itself fail a check.", "Where Mn has a partly filled d or f shell, its levels are less sure, since its structures and spins are r²SCAN's, and a hybrid too can misplace such a shell.", "Only the nearest neighbours are listed, so longer bonds may be left out.", "The remaining notes are on the crystal's structure and ground state.", "r²SCAN puts Cu's and Ag's filled d levels too high, so such a compound's gap is typically 0.6 to 1.1 eV too narrow, and can close."], "caution": "Some of these results are doubtful; see the notes after them.", "structure": {"cell": {"a": 3.992, "c": 11.979}, "sites": [["Ag", "1a", 0, 0, 0], ["Ga", "1d", 0, 0, 0.5], ["Ga", "2f", 0.5, 0.5, 0.2637], ["As", "2g", 0, 0.5, 0.3815], ["Se", "2g", 0, 0.5, 0.855]], "relaxed_in": "r²SCAN", "starting_structure": "a calculated one, made by putting other elements into a structure from the Materials Project or the Crystallography Open Database and relaxing it with the learned potential PET-OMat"}, "values": {"host_band_gap_eV": 1.19, "stable_charges": [0, -1], "transition_levels": [{"charges": "0/-1", "above_valence_band_eV": null, "below_conduction_band_eV": null}]}, "ground_state": {"method": "r²SCAN", "program": "our DFT code", "energy_above_hull_meV_per_atom": 16, "magnetic_order": "none"}, "notes_on_the_results": {"notes": ["Charges from +4 to −4 were calculated, in a supercell of 64 atoms whose images lie 11.3 Å apart. There, at one mean-value k-point, away from Γ, VASP relaxed 50 defect structures with PBEsol, and then, with r²SCAN, the best at each charge that the defect held. A relaxation stops, often at its first step in the second functional, once it is predicted to gain under 4 meV more in the first or 8 meV in the second, and that gain is counted. One that runs out of steps may have up to 50 meV left. The size correction (after Kumagai and Oba) uses a static permittivity of 10.4 to 11.9 by axis, from our DFT code's perturbation theory with r²SCAN. That functional gives this crystal a direct gap of only 0.45 eV, so the permittivity is a rough one, from a coarse k-mesh that avoids the points of high symmetry. Of two sites it is on the one that is lowest at a charge of +4, by 0.10 eV in PBEsol. Its other charges were started only there, and on another site its levels may differ.", "VASP then ran DD-RSH-CAM on two of the defect's structures and on the perfect cell, with the atoms held. Those are the states that were stable in r²SCAN or might become so, and the hybrid hasn't tested any other charge. The valence-band top is the perfect cell's highest level, moved by r²SCAN's step from its k-point to the true top, and the gap of 1.2 eV is DD-RSH-CAM's by our DFT code. DD-RSH-CAM's share of exact exchange falls from 100% at short range to 10% at long range, which is the inverse of the crystal's electronic permittivity, and is half way between at 0.4 Å.", "A carrier is widely spread in the hybrid. In so small a cell its exchange with itself and the size correction then make its level too deep, so that isn't settled. In our tests such acceptors came out 0.15 to 0.35 eV deeper than measured.", "As the Fermi level rises through the gap, the defect's charge goes from 0 to −1. (0/−1) isn't settled, and came out 0.07 eV above the valence-band top and 1.13 eV below the conduction-band bottom. No positive state was found to be stable in the gap.", "Counting from the valence-band top, the study from r²SCAN's energies, in HSE06's gap of 0.9 eV, has (0/−1) at 0.29 eV. That puts (0/−1) 0.65 eV below HSE06's conduction-band bottom.", "At a charge of 0, with four unpaired electrons and 87% of the atoms' spin on one Mn, it has 2 Se at 2.46 Å and 2 As at 2.50 Å, where Ga had 2 As at 2.44 Å and 2 Se at 2.45 Å. At a charge of −1, with five unpaired electrons and 97% of the atoms' spin on one Mn, it has 2 Se at 2.50 Å and 2 As at 2.53 Å, where Ga had 2 As at 2.44 Å and 2 Se at 2.45 Å.", "At a charge of 0 a carrier has a wide orbital, which in so small a cell gains up to 0.16 eV too much by exchange with itself, so it may be bound that much less."]}, "run_times": {"this_property": ["Our DFT code, r²SCAN DFPT permittivity and Born charges with their ground state (8 atoms, 196 k-points, further k-points of its own for the field's response): 2.4 min on 4 vCPUs (AMD EPYC 9R45).", "Our DFT code, RPA@r²SCAN dielectric matrix at one q-point with its ground state (8 atoms, 4 k-points, 796 empty bands, 150 eV screening cutoff): 18 s on 16 vCPUs (AMD EPYC).", "Our DFT code, DD-RSH-CAM single point (8 atoms, 147 k-points): 89 s on 16 vCPUs (AMD EPYC).", "Our DFT code, DD-RSH-CAM's screened stand-in single point with band energies (8 atoms, 147 k-points, bands at 1 k-point): 72 s on 16 vCPUs (AMD EPYC).", "Our DFT code, r²SCAN single point (8 atoms, 50 k-points): 8 s on 4 vCPUs (AMD EPYC).", "Our DFT code, HSE06 single point with band energies (8 atoms, 147 k-points, bands at 1 k-point): 65 s on 16 vCPUs (AMD EPYC).", "Our DFT code, HSE06 single point (8 atoms, 147 k-points): 44 s on 16 vCPUs (AMD EPYC).", "Our DFT code, r²SCAN single point with band energies (8 atoms, 150 k-points, bands at 4 k-points): 10 s on 4 vCPUs (AMD EPYC).", "Our DFT code, r²SCAN DFPT permittivity and Born charges with their ground state (8 atoms, 50 k-points): 4.7 min on 4 vCPUs (AMD EPYC).", "Our DFT code, r²SCAN DFPT Γ-point phonons with their ground state (8 atoms, 50 k-points): 18 min on 4 vCPUs (AMD EPYC).", "pydefect, finite-size charge corrections, 49 runs: 2 to 4 s each on 4 vCPUs, summing to 2.1 min.", "Its runs, timed or not, include those on the perfect crystal, and the semilocal search for the defect's structures."]}}